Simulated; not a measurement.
{"formula": "ZrRhGa", "space_group": "P-62m", "property": "surface energy and work function", "of": {"face": "(1 1 -2 0)", "terminations": ["half a plane of Ga, with 2 Ga at 0.71 Å beneath it as cut", "half a plane of Ga, with 2 Zr at 0.48 Å beneath it as cut"]}, "method": {"name": "r²SCAN on a slab", "program": "dft", "known_error": "In our r²SCAN tests, work functions were 0.2 eV too low on average and up to 0.7 (37 faces of 16 crystals), and five elements' mean surface energies within 21% of measurement; compounds' are untested."}, "notes": ["The surface stress is rough: in our test on one face of a metal, it went from 0.8 to 1.9 N/m with the mesh and the thickness.", "The cut leaves half of one plane on each side, and a face that ends in a whole plane can have very different values.", "The slab's two sides differ, so its energy and stress are their means, and any pair of numbers is in the order of the terminations.", "The slab is bare and stoichiometric. A learned potential (PET-OMat) chose its cut and starting positions, from which r²SCAN relaxed it, with its middle held. A reconstruction may have been missed, and no other thickness was tried."], "structure": {"cell": {"a": 7.169, "c": 3.423}, "sites": [["Zr", "3f", 0.3995, 0, 0], ["Rh", "1a", 0, 0, 0], ["Rh", "2d", "1/3", "2/3", 0.5], ["Ga", "3g", 0.7331, 0, 0.5]], "relaxed_in": "r²SCAN", "starting_structure": "a calculated one from the Materials Project", "slab": {"atoms": 54, "thickness_A": 10.8, "surface_cell": {"a": 6.85, "b": 12.42, "gamma": 90.0}}}, "values": {"mean_surface_energy_J_per_m2": 1.92, "work_function_eV": [4.38, 3.31], "mean_tensile_surface_stress_averaged_over_directions_N_per_m": 1.2, "outer_atoms_move_out_from_slab_middle_A": [{"Ga": -0.12}, {"Ga": -0.26}]}, "ground_state": {"method": "r²SCAN", "program": "dft", "energy_above_hull_meV_per_atom": 0, "magnetic_order": "none"}, "notes_on_the_results": {"notes": ["The cut breaks 25.9 Zr–Ga (2.94 to 3.05 Å), 11.8 Zr–Rh (2.78 to 2.86 Å) and 9.4 Rh–Ga (2.57 to 2.66 Å) bonds per nm², for the two new faces together.", "Another cut of this face gives 1.9 J/m², as the mean of its two sides."]}, "run_times": {"this_property": ["The learned potential PET-OMat, first guess at the structure, which DFT may not use (9 atoms): 9 s on 4 vCPUs (Intel Xeon).", "The learned potential PET-OMat, screening and relaxations of candidate slabs, 3 runs (at most 112 atoms): from 58 s (1 face) to 3.2 min (10 faces) on 16 vCPUs, summing to 5.5 min.", "r²SCAN relaxation in a fixed cell, 5 runs (cell with vacuum): from 45 s (27 atoms, 33 k-points, 6 steps) to 2.6 min (54 atoms, 33 k-points, 5 steps) on 16 vCPUs (AMD EPYC), summing to 8.7 min.", "r²SCAN single point, 7 runs: from 36 s (27 atoms, 80 k-points, cell with vacuum) to 3.7 min (54 atoms, 64 k-points, cell with vacuum) on 16 vCPUs (AMD EPYC), summing to 10 min.", "r²SCAN single point, 3 runs (9 atoms): from 83 s (1,323 k-points) to 2.0 min (1,520 k-points) on 4 vCPUs (AMD EPYC), summing to 5.2 min.", "Together these used 6.8 vCPU-hours.", "These runs were for 5 cuts of its faces together."]}}